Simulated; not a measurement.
{"step": "Si• + H₂ → Si–H + H", "site": "a dangling bond on Si, backed by three Si", "place": "0.5 Å into the Si from interface 2, the lower (001) face of Si under Al₂O₃", "stack": "Al₂O₃ on Si(001)", "series": ["a molecule that passivates one dangling bond and frees an H atom (at H126, a dangling bond on Si, backed by three Si) in a stack of Al₂O₃ on Si(001), by the molecule", "the step X• + H₂ → X–H + H (X is the site's own atom), at the dangling bonds in a stack of Al₂O₃ on Si(001)"], "model": "The clean cell has 255 atoms and is 10.9 × 10.9 Å in the plane. It repeats 17 Å of Si and 15 Å of amorphous Al₂O₃, with no vacuum. The cell is a periodic stack of 17 Å of Si(001), at its own r²SCAN lattice in the plane, and 15 Å of amorphous Al₂O₃, of about 3.2 g/cm³. The channel's two faces have 24 Si–O and 4 Si–H bonds, and 2 Si–Si between their own atoms. The film has just enough oxygen to close every shell. The learned potentials NEP89 and PET-MAD melted the film and cooled it over about 110 ps, with restraints that kept the faces' chosen bonds, the layers and a small dipole, and kept it from crystallising. It was chosen from several such quenches for a clean gap and a weak field in the channel, in r²SCAN. r²SCAN made and undid 12 defects in it, to let it settle, and relaxed its atoms and its period. A real interface has many local structures, and this is only one model. The disorder of so small a cell leaves a built-in field of about 0.7 V/nm in the film, in HSE06, which shifts its levels with depth.", "method": "Plane-wave PAW DFT in our DFT code, with waves that fade out about a cutoff of 510 eV and end at 561, the one k-point (¼, ¼, ¼) and 0.01 eV of Gaussian smearing. A model of springs sketched routes for this step, with its possible partners and the sides from which they meet. A learned potential followed those, and proposed 3 routes. The meta-GGA r²SCAN took a single point at each one's top, and relaxed the ends of each, with all atoms free in a fixed lattice. It ran a climbing-image nudged elastic band of five inner images on 2 of them, and the one with about the lowest top is given, with a preference for the named bonds and for low ends. The screened hybrid HSE06 then relaxed that route's ends and band again. The values in the double range-separated hybrid HISS and the long-range corrected hybrid LC-ωPBE are single points on HSE06's structures. The values in r²SCAN+rVV10 and the GGA RPBE are single points on r²SCAN's structures. The periodic images of each stage's fitted dipole are removed by this study's own model of layered dielectrics. Every functional's start, top and end were solved with a search for lower electronic states. This is one step at one site of one model, and another mechanism can be lower. The energies have no vibrations, tunnelling or temperature.", "known_errors": "Against 10 measured activation energies of H₂'s reaction with dangling bonds and of the H's loss, with zero-point terms, HSE06 was 0.35 eV off on average (16% of their size). That missed our marks, but beat predicting no change between like cases. The others' mean misses were: HISS 0.36 eV (17%), r²SCAN 0.39 eV (18%). At the Si and Ge of a channel, its barriers counted from H₂ in the gas were on average 0.33 eV too low (21%), and its energies to free an H atom 0.48 eV too high (18%). Some of the measured barriers count from H₂ dissolved in the oxide, which could move that first error by 0.1 eV (6%) either way. Those are all in Si, SiGe, SiC or SiO₂, and no other material's, passivant's or step's energy was checked. In 162 cases drawn at random, a wider search from another seed found a top over 0.1 eV lower in r²SCAN for 11, by up to 1.05 eV (65% of its barrier). In 124 cases, VASP's r²SCAN barrier on the same structures differed by 0.01 eV on average (0.9%). A site alone was relaxed once from the clean stack's structure, with no search for lower forms. ", "notes": ["In HSE06 and r²SCAN the H that is given off ends bonded to Si5, and not as a free atom."], "conventions": "The reaction energy is the end's less the start's. Each is this route's own local minimum, with the reactants or the products side by side, and their lowest form can lie well under it. Atoms keep their numbers in the clean stack, but for added ones and the site's own H, which follow those, and z runs across the layers. Each near atom is given in one periodic image, so a bond may cross the cell's edge. An IAO charge is an atom's charge in our DFT code's intrinsic atomic orbitals.", "bonds_in_HSE06": {"broken": ["Si5–Si13", "H256–H257"], "formed": ["Si5–H257", "Si8–H256"]}, "barrier_eV": {"HSE06": 1.02, "HISS": 1.01, "LC-ωPBE": 0.96, "r²SCAN": 0.98, "r²SCAN+rVV10": 0.97, "RPBE": 1.07}, "reverse_barrier_eV": {"HSE06": 1.0, "HISS": 1.04, "LC-ωPBE": 1.03, "r²SCAN": 0.94, "r²SCAN+rVV10": 0.91, "RPBE": 0.93}, "reaction_energy_eV": {"HSE06": 0.01, "HISS": -0.03, "LC-ωPBE": -0.06, "r²SCAN": 0.04, "r²SCAN+rVV10": 0.06, "RPBE": 0.14}, "eV over the neutral dangling bond alone and H₂ in the gas": {"start": {"HSE06": 0.16, "HISS": 0.12, "LC-ωPBE": 0.14, "r²SCAN": 0.1, "r²SCAN+rVV10": 0.01, "RPBE": 0.41}, "top": {"HSE06": 1.17, "HISS": 1.13, "LC-ωPBE": 1.1, "r²SCAN": 1.09, "r²SCAN+rVV10": 0.98, "RPBE": 1.47}, "end": {"HSE06": 0.17, "HISS": 0.09, "LC-ωPBE": 0.07, "r²SCAN": 0.14, "r²SCAN+rVV10": 0.07, "RPBE": 0.54}}, "eV over the neutral passivated site alone and a free H atom": {"start": {"HSE06": -0.9, "HISS": -0.87, "LC-ωPBE": -0.8, "r²SCAN": -1.07, "r²SCAN+rVV10": -1.14, "RPBE": -0.84}, "top": {"HSE06": 0.12, "HISS": 0.13, "LC-ωPBE": 0.17, "r²SCAN": -0.09, "r²SCAN+rVV10": -0.17, "RPBE": 0.23}, "end": {"HSE06": -0.89, "HISS": -0.91, "LC-ωPBE": -0.86, "r²SCAN": -1.03, "r²SCAN+rVV10": -1.08, "RPBE": -0.7}}, "reaction_energy_between_the_separated_parts_eV": {"HSE06": 1.06, "HISS": 0.99, "LC-ωPBE": 0.93, "r²SCAN": 1.18, "r²SCAN+rVV10": 1.15, "RPBE": 1.25}, "agreement_of_the_functionals": {"spread_of_the_barrier": "0.11 eV, or 11% of HSE06's barrier", "all_give_the_reaction_energy_one_sign": false}, "paths": {"HSE06": {"distance_along_it_angstrom": [0.0, 1.17, 4.52, 5.99, 8.41, 10.65, 12.82], "uncorrected_energy_eV": [0.0, 0.06, 0.05, 0.0, 1.02, 0.34, 0.01], "lengths_angstrom": {"Si5–Si13": [2.4, 2.4, 2.4, 2.4, 2.4, 2.4, 3.17], "Si5–H257": [3.87, 3.83, 3.22, 3.59, 3.51, 1.69, 1.52], "Si8–H256": [3.08, 2.84, 3.07, 3.02, 1.52, 1.49, 1.49], "H256–H257": [0.75, 0.75, 0.75, 0.74, 1.53, 2.38, 4.03]}}, "r²SCAN": {"distance_along_it_angstrom": [0.0, 1.01, 3.31, 5.53, 7.39, 9.36, 11.64], "uncorrected_energy_eV": [0.0, 0.0, 0.11, 0.01, 0.98, 0.33, 0.04], "lengths_angstrom": {"Si5–Si13": [2.4, 2.4, 2.4, 2.41, 2.4, 2.41, 3.18], "Si5–H257": [4.09, 3.81, 3.74, 3.29, 3.44, 1.84, 1.52], "Si8–H256": [2.99, 2.68, 2.66, 2.84, 1.52, 1.49, 1.49], "H256–H257": [0.75, 0.75, 0.75, 0.74, 1.55, 2.29, 4.04]}}}, "hydrogen's_vibrations_in_r²SCAN": {"moving_atoms_with_all_others_held": ["H256", "H257"], "harmonic_modes_per_cm": {"start": ["104i", 233, 317, 474, 591, 4332], "top": ["458i", 286, 318, 435, 602, 1921], "end": [564, 596, 606, 617, 1888, 2109], "H₂ in the gas": [4437]}, "zero_point_energy_to_add_eV": {"barrier": {"H": -0.148, "D": -0.105}, "top_over_H₂_in_the_gas": {"H": -0.05, "D": -0.04}, "reverse_barrier": {"H": -0.175, "D": -0.124}, "reaction_energy": {"H": 0.027, "D": 0.019}}}, "rates": {"about": "Estimates as (kT/h) exp(−barrier/kT), with any zero-point term above, and with no entropy or tunnelling. They are for atoms that already lie as at that end, so the supply of a reactant isn't in them. A barrier under 0.15 eV has none, nor has a path with no top between its ends, or an end that is held or that lies over a dip. The isotope ratio is from the harmonic partition functions of the modes above. An error of 0.1 eV is a factor of 18 at 125 °C, and of 6 at 400 °C.", "forward at 125 °C": {"log10_per_second": {"HSE06": 1.9, "HISS": 2.0, "LC-ωPBE": 2.6, "r²SCAN": 2.4, "r²SCAN+rVV10": 2.5, "RPBE": 1.2}, "spread_in_decades": 1.4, "rate_over_that_with_D_for_every_moving_H": 5.0}, "forward at 400 °C": {"log10_per_second": {"HSE06": 6.6, "HISS": 6.7, "LC-ωPBE": 7.1, "r²SCAN": 6.9, "r²SCAN+rVV10": 7.0, "RPBE": 6.2}, "spread_in_decades": 0.9, "rate_over_that_with_D_for_every_moving_H": 2.9}, "reverse at 125 °C": {"log10_per_second": {"HSE06": 2.5, "HISS": 2.0, "LC-ωPBE": 2.1, "r²SCAN": 3.2, "r²SCAN+rVV10": 3.6, "RPBE": 3.4}, "spread_in_decades": 1.6, "rate_over_that_with_D_for_every_moving_H": 3.6}, "reverse at 400 °C": {"log10_per_second": {"HSE06": 7.0, "HISS": 6.7, "LC-ωPBE": 6.7, "r²SCAN": 7.4, "r²SCAN+rVV10": 7.6, "RPBE": 7.5}, "spread_in_decades": 0.9, "rate_over_that_with_D_for_every_moving_H": 2.1}}, "electrons_in_HSE06": {"gap of Si, eV": 1.13, "start": {"iao_charges": {"H256": 0.02, "H257": 0.03, "Si8": -0.07}, "hirshfeld_spins": {"Si8": 0.54}, "localised orbitals over the valence edge of Si": [{"eV": -0.2, "spin": "up", "filling": 1.0, "largest_shares": {"Si8": 0.31, "Si16": 0.05, "Si15": 0.05}}, {"eV": 1.25, "spin": "down", "filling": 0.0, "largest_shares": {"Si8": 0.31, "Si16": 0.05}}]}, "top": {"iao_charges": {"H256": -0.06, "H257": -0.01, "Si8": 0.07}, "hirshfeld_spins": {"H257": 0.62, "Si8": 0.1}}, "end": {"iao_charges": {"H256": -0.07, "H257": -0.13, "Si8": 0.05}, "hirshfeld_spins": {"Si13": 0.4, "Si5": 0.09}, "localised orbitals over the valence edge of Si": [{"eV": 0.31, "spin": "up", "filling": 1.0, "largest_shares": {"Si13": 0.33, "H257": 0.11, "Si22": 0.05, "Si30": 0.05}}]}}, "ends_in_HSE06": {"start": [{"atom": "H256", "bonds_angstrom": {"H257": 0.75}}, {"atom": "H257", "bonds_angstrom": {"H256": 0.75}}, {"atom": "Si8", "bonds_angstrom": {"Si16": 2.317, "Si15": 2.329, "Si5": 2.388}, "bond_angles_degrees": [107.9, 110.7, 113.6]}], "end": [{"atom": "H256", "bonds_angstrom": {"Si8": 1.492}}, {"atom": "H257", "bonds_angstrom": {"Si5": 1.516}}, {"atom": "Si8", "bonds_angstrom": {"H256": 1.492, "Si15": 2.346, "Si16": 2.35, "Si5": 2.398}, "bond_angles_degrees": [102.6, 107.6, 109.5, 110.2, 112.1, 114.7]}]}, "near_atoms_in_HSE06_angstrom": {"start": {"H257": [-1.26, -2.16, 0.09], "H256": [-1.91, -2.05, -0.27], "Si8": [-0.95, -0.79, 2.37], "O203": [2.72, -1.3, -0.48], "O123": [-3.0, 0.98, 0.51], "Al150": [1.92, -1.78, -1.88], "O246": [-1.47, -1.64, -2.73], "Si5": [-2.68, 0.84, 2.09], "O117": [1.07, 2.97, 1.55], "Si16": [0.85, 0.13, 3.5], "Al160": [-3.25, 0.82, -1.21], "O184": [0.71, -3.02, -1.8], "Al136": [-1.1, -3.33, -2.18], "O121": [1.56, -3.91, 0.83], "O124": [-1.18, 4.15, 0.82], "Si6": [-0.3, 3.87, 2.13], "O135": [-4.01, -0.51, -1.95], "Si13": [-1.81, 2.63, 3.42], "Al255": [1.1, -4.51, -0.73], "Si15": [-1.88, -2.64, 3.44], "O222": [-0.75, -4.71, -1.07], "Al140": [-3.53, -1.81, -2.95], "O195": [-3.06, -3.38, -2.09], "Si22": [-0.47, 1.45, 4.94], "O125": [-3.23, -4.36, 0.69], "Si7": [-3.58, -3.68, 2.11], "O118": [-4.65, -2.5, 1.7], "Si12": [-4.38, 0.08, 3.58], "Al229": [-3.71, -4.53, -0.93], "Si23": [-3.14, -1.33, 4.95], "H120": [-5.34, 3.84, 1.21], "Si21": [-3.16, 4.13, 4.73]}, "top, those over 0.1 Å from the start": {"H257": [0.0, 0.0, 0.0], "H256": [-0.53, -1.14, 0.86], "Si8": [-0.98, -0.84, 2.28]}, "end, those over 0.1 Å from the start": {"H257": [-2.4, 2.05, 1.89], "H256": [-0.37, -1.29, 0.89], "Si8": [-0.91, -0.83, 2.21], "O123": [-3.25, 0.32, 0.25], "Si5": [-2.79, 0.59, 1.76], "Al160": [-3.36, 0.7, -1.43], "O135": [-4.16, -0.46, -2.36], "Si13": [-1.7, 2.86, 3.69], "Al140": [-3.57, -1.89, -3.07], "Si21": [-3.17, 4.26, 4.84]}}, "other_routes_in_r²SCAN": ["Its top lies 0.03 eV under the given one's, and in it Si8–Si16 also breaks."], "run_times": ["r²SCAN relaxation in our DFT code (255 atoms): 63 s on 16 vCPUs (AMD EPYC).", "r²SCAN single point with a search for lower states in our DFT code, 5 runs (254 to 256 atoms): 123 to 489 s each on 16 vCPUs (AMD EPYC, Intel Xeon).", "sketches of the reaction's routes from a model of springs: 5 s on 2 vCPUs (AMD EPYC).", "searches for saddles and their ends with a learned potential, and not DFT (256 atoms): 87 s on one shared H100.", "r²SCAN single point in our DFT code, 3 runs (256 atoms): 63 to 112 s each on 16 vCPUs (AMD EPYC, Intel Xeon).", "r²SCAN relaxation of a reaction's end in our DFT code, 7 runs (254 to 256 atoms): 121 to 471 s each on 16 vCPUs (AMD EPYC, Intel Xeon).", "r²SCAN elastic band in our DFT code, 2 runs (256 atoms): 2,003 to 2,844 s each on 16 vCPUs (AMD EPYC, Intel Xeon).", "HSE06 relaxation in our DFT code (255 atoms): 289 s on 16 vCPUs (AMD EPYC).", "HSE06 single point with a search for lower states in our DFT code (255 atoms): 433 s on 32 vCPUs (AMD EPYC).", "HSE06 relaxation of a reaction's end in our DFT code, 3 runs (254 to 256 atoms): 18 to 35 s each on one H200.", "HSE06 elastic band in our DFT code (256 atoms): 276 s on one H200.", "HSE06 single point with a search for lower states in our DFT code, 4 runs (254 to 256 atoms): 29 to 40 s each on one H200.", "HISS single point with a search for lower states in our DFT code, 4 runs (254 to 256 atoms): 45 to 68 s each on one H200.", "HISS single point with a search for lower states in our DFT code (255 atoms): 512 s on 32 vCPUs (AMD EPYC).", "RPBE single point with a search for lower states in our DFT code, 5 runs (254 to 256 atoms): 108 to 283 s each on 16 vCPUs (AMD EPYC, Intel Xeon).", "r²SCAN+rVV10 single point with a search for lower states in our DFT code, 5 runs (254 to 256 atoms): 164 to 259 s each on 16 vCPUs (AMD EPYC, Intel Xeon).", "LC-ωPBE single point with a search for lower states in our DFT code, 5 runs (254 to 256 atoms): 65 to 82 s each on one H200.", "r²SCAN displacements of hydrogen in our DFT code, 3 runs (256 atoms): 405 to 626 s each on 16 vCPUs (AMD EPYC, Intel Xeon)."]}